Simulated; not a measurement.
{"formula": "Ca3(BO3)2", "space_group": "P-1", "property": "elastic stiffness", "method": {"name": "r²SCAN, from the stresses under strains of about 1% with the atoms relaxed, at 0 K", "program": "dft", "known_error": "In our tests of r²SCAN on semiconductors and insulators without moments, the bulk modulus was typically 6% from the measured one (167 crystals), and the shear modulus 4%, mostly too high (57)."}, "notes": ["The constants are the independent ones, in Voigt's notation, with x along a and y in the plane of a and b.", "The first three moduli are a polycrystal's, as Hill's means of Reuss's and Voigt's bounds, and they give the sound speeds and the Debye temperature. The hydrostatic bulk modulus is a single crystal's, in the limit of zero pressure. The minimum conductivity is Cahill's estimate of what vibrations alone would carry in the same solid fully disordered, at high temperature, and isn't the crystal's.", "An elastically stable crystal can still have unstable vibrations.", "The remaining notes are on the crystal's structure and ground state.", "The gap in r²SCAN is typically 20 to 30% too narrow, by our tests."], "caution": "Some of these results are doubtful; see the notes after them.", "structure": {"cell": {"a": 4.981, "b": 5.34, "c": 6.057, "alpha": 112.2, "beta": 93.64, "gamma": 116.71}, "sites": [["Ca", "1a", 0, 0, 0], ["Ca", "2i", 0.2618, 0.4307, 0.6716], ["B", "2i", 0.3293, 0.7713, 0.2524], ["O", "2i", 0.2061, 0.9653, 0.3248], ["O", "2i", 0.2073, 0.5139, 0.3063], ["O", "2i", 0.4598, 0.1948, 0.8827]], "relaxed_in": "r²SCAN", "starting_structure": "a calculated one from the Alexandria database"}, "values": {"bulk_modulus_GPa": 90.9, "shear_modulus_GPa": 45.7, "young_modulus_GPa": 117, "poisson_ratio": 0.28, "elastically_stable": true, "elastic_constants_GPa": {"C11": 188, "C12": 60.5, "C13": 63.1, "C22": 119, "C23": 70.7, "C33": 150, "C44": 48.1, "C55": 55.5, "C66": 76.6, "C14": -1.9, "C15": -30.2, "C16": 9.5, "C24": -18.9, "C25": 6.2, "C26": -25.6, "C34": 3.7, "C35": -3.8, "C36": 1.1, "C45": 14.2, "C46": -1.2, "C56": -13.5}, "density_g_per_cm3": 3.09, "hydrostatic_bulk_modulus_GPa": 87.9, "bulk_modulus_bounds_GPa": [87.9, 94.0], "shear_modulus_bounds_GPa": [37.8, 53.6], "universal_anisotropy_index": 2.1, "bulk_over_shear_modulus": 1.99, "young_moduli_along_x_y_z_GPa": [125, 56.4, 95.5], "linear_compressibilities_along_x_y_z_per_TPa": [2.45, 6.33, 2.6], "longitudinal_sound_speed_km_per_s": 7.01, "transverse_sound_speed_km_per_s": 3.85, "mean_sound_speed_km_per_s": 4.29, "debye_temperature_K": 564, "minimum_lattice_thermal_conductivity_W_per_m_K": 1.6}, "measured": ["Measured on Ca3(BO3)2 (takedaite, R-3c): density 3.11 g/cm³ (calculated from cell, X-ray).", "Measured on Ca3(BO3)2 (R-3c): density 3.1 g/cm³."], "ground_state": {"method": "r²SCAN", "program": "dft", "energy_above_hull_meV_per_atom": 59, "magnetic_order": "none"}, "notes_on_the_results": {"notes": ["The crystal is so anisotropic that its polycrystal's shear modulus, and what follows from that, is only a rough guide.", "The remaining notes are on the crystal's structure and ground state.", "The crystal lies 59 meV per atom above another structure of this formula, a measured one (COD 9007607) in space group R-3c."]}, "run_times": {"this_property": ["r²SCAN relaxation in a fixed cell for the elastic constants, 13 runs (11 atoms, 180 k-points): from 7 s (5 steps) to 22 s (6 steps) on 16 vCPUs, summing to 2.8 min."]}}